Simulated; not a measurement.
{"formula": "Sr2ScReO6", "space_group": "P2_1/c", "property": "relaxed structure and formation energy", "method": {"name": "r²SCAN", "program": "dft", "known_error": "On oxides and halides in our tests, it missed measured formation enthalpies by 0.07 eV per atom and volumes by 1% on average. Its competing phases and elements may have used any of our builds. Put on one zero, their energies agreed within 0.13 meV per atom in nine of ten, but about one magnetic run in fifty ended in another state."}, "notes": ["The values with spin–orbit coupling rest on a further run, with no atom moved and the spins started along c. All the others leave it out.", "The hull is built from a list of measured and predicted phases of these elements, in the same method. Most of those were relaxed by a learned potential and then loosely by DFT, which in a few left the potential's cell as it was.", "In our tests the cohesive energies of 22 transition metals missed by 0.4 eV per atom on average, and a compound carries its elements' errors in proportion.", "A label such as O1 counts that element's sites, in the structure's order.", "The formation energy is relative to fcc Sr (ferromagnetic in r²SCAN, unlike the real metal; the moments lower that metal by about 8 meV per Sr atom), hcp Sc (ferromagnetic in r²SCAN, unlike the real metal; the moments lower that metal by about 40 meV per Sc atom), hcp Re and O₂ molecules.", "Its gap is called direct or indirect in the zone of the magnetic cell, which is 4 times as large as the crystal's primitive cell and folds its bands.", "The magnetic orders were compared without spin–orbit coupling, which is strong on Re, and can change which is lowest.", "r²SCAN can choose the wrong magnetic order, or give one to a crystal that really has none."], "caution": "Some of these results are doubtful; see the notes after them.", "values": {"formation_energy_eV_per_atom": -2.947, "energy_above_hull_meV_per_atom": 0, "cohesive_energy_eV_per_atom": 6.17, "band_gap_eV": 0.17, "gap_is_direct": false, "least_direct_gap_eV": 0.19, "density_g_per_cm3": 6.51, "volume_Å3_per_atom": 12.82, "magnetic_order": "antiferromagnetic", "kind_of_order_is_decided_in_this_method": true, "net_moment_μB_per_formula_unit": 0.0, "formation_energy_with_spin_orbit_eV_per_atom": -2.944, "band_gap_with_spin_orbit_eV": 0.15, "dimensions_of_bonding": 3, "is_polar": false, "nearest_neighbours_Å": {"Re–O": 1.93, "Sc–O": 2.06, "Sr–O": 2.57}, "neighbours": {"Sr": "12 O at 2.57 to 3.14 Å [SrO₁₂ cuboctahedron]", "Sc": "6 O (2 at 2.06, 2 at 2.08 and 2 at 2.10 Å) [ScO₆ octahedron]", "Re": "6 O (2 at 1.93, 2 at 1.95 and 2 at 1.99 Å) [ReO₆ octahedron]", "O1": "1 Re at 1.99 Å, 1 Sc at 2.06 Å (Re–O–Sc 165°) and 4 Sr at 2.60 to 3.11 Å", "O2": "1 Re at 1.93 Å, 1 Sc at 2.08 Å (Re–O–Sc 162°) and 4 Sr at 2.57 to 3.14 Å", "O3": "1 Re at 1.95 Å, 1 Sc at 2.10 Å (Re–O–Sc 166°) and 4 Sr at 2.61 to 3.10 Å"}, "shortest_distances_of_other_pairs_Å": {"Sr–Re": 3.41, "Sr–Sc": 3.41, "Sc–Re": 3.97, "Sr–Sr": 3.97}, "lowest_mixture_of_other_formulas": [{"formula": "Sr11Re4O24", "space_group": "I4_1/a", "share_of_atoms": 0.65, "formation_energy_eV_per_atom": -2.702, "structure_is_from": "the Materials Project"}, {"formula": "Sc2O3", "space_group": "Ia-3", "share_of_atoms": 0.25, "formation_energy_eV_per_atom": -3.857, "structure_is_from": "the Materials Project"}, {"formula": "SrReO3", "space_group": "C2/m", "share_of_atoms": 0.083, "formation_energy_eV_per_atom": -2.375, "structure_is_by_analogy": true}, {"formula": "Re", "share_of_atoms": 0.017}], "energy_above_that_mixture_meV_per_atom": -29}, "structure": {"cell": {"a": 5.703, "b": 5.668, "c": 9.771, "beta": 125.72}, "sites": [["Sr", "4e", 0.2457, 0.0107, 0.7501], ["Sc", "2a", 0, 0, 0], ["Re", "2d", 0.5, 0, 0.5], ["O", "4e", 0.2113, 0.2326, 0.4706], ["O", "4e", 0.3136, 0.0027, 0.2596], ["O", "4e", 0.2453, 0.7456, 0.4721]], "relaxed_in": "r²SCAN", "before_relaxation": {"source": "a calculated one from the Open Quantum Materials Database", "space_group": "P2_1/c", "cell": {"a": 5.64, "b": 5.635, "c": 9.845, "beta": 124.93}, "sites": [["Sr", "4e", 0.2508, 0.0034, 0.7499], ["Sc", "2a", 0, 0, 0], ["Re", "2d", 0.5, 0, 0.5], ["O", "4e", 0.2138, 0.2046, 0.4955], ["O", "4e", 0.2655, 0.0014, 0.256], ["O", "4e", 0.2908, 0.7181, 0.4952]]}}, "notes_on_the_results": {"notes": ["DFT reaches this structure both by itself and after a learned potential has taken the relaxation's first steps. No distortion of lower symmetry was looked for, except any that an order of spins or orbitals brings, so the crystal may be unstable against one.", "Through its 12 O, Sr shares faces with 6 Sr, 4 Sc and 4 Re, and corners with 12 Sr. Through its 6 O, Sc shares faces with 8 Sr, and corners with 6 Re. Through its 6 O, Re shares faces with 8 Sr, and corners with 6 Sc.", "Another structure of this formula, one from our own calculations in space group I4/m, lies 2 meV per atom above the crystal, which counts as a tie, and has nearly the same volume.", "In its magnetic order, a distortion shifts atoms by up to 0.01 Å, which is averaged out in the structure that is given.", "Spin–orbit coupling changes the gap by at most a third, and on average narrows the direct gaps by under a third of the least one, so the bands are taken not to be inverted by it. Its band edges weren't searched for again with spin–orbit coupling, so its gap with that may be too wide.", "Without a U, the gap in r²SCAN of a compound with moments on an open d shell can be several times too narrow."]}, "run_times": {"relaxation_and_ground_state": ["The learned potential PET-MAD, first guess at the structure, which DFT may not use (20 atoms): 12 s on 4 vCPUs (Intel Xeon).", "r²SCAN single point, 3 runs (20 atoms): from 23 s (72 k-points, light settings) to 36 s (36 k-points, spin-polarised) on 4 vCPUs (Intel Xeon), summing to 94 s.", "r²SCAN single point, 14 runs (spin-polarised, light settings): from 6 s (20 atoms, 72 k-points) to 71 s (80 atoms, 25 k-points) on 16 vCPUs, summing to 5.4 min.", "r²SCAN relaxation, 7 runs (spin-polarised): from 18 s (20 atoms, 75 k-points, 5 steps) to 11 min (80 atoms, 48 k-points, 11 steps) on 16 vCPUs, summing to 22 min.", "r²SCAN single point with band energies, 3 runs (80 atoms, spin-polarised): from 75 s (18 k-points, bands at 13 k-points) to 8.7 min (48 k-points, bands at 125 k-points) on 16 vCPUs (AMD EPYC), summing to 17 min.", "r²SCAN+SOC single point with band energies (80 atoms, 18 k-points, bands at 13 k-points): 5.7 min on 16 vCPUs (AMD EPYC).", "Together these used 14 vCPU-hours."]}}